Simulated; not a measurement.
{"title": "The residual resistivity of amorphous Ru54Mo36N10", "composition, at.%": {"Ru": 54.3, "Mo": 35.7, "N": 10.0}, "series": ["The residual resistivity of amorphous Ru–Mo–N with Ru:Mo about 3:2", "The residual resistivity of amorphous Ru–Mo–N with about 10 at.% N"], "method": "The Kubo–Greenwood formula, summed by our own script on the levels and velocities of plane-wave PAW DFT in VASP 6.6.1, in r²SCAN, PBEsol and LDA, all on structures that PBEsol relaxed at 520 eV on 2×2×2 k-points. Each method has one self-consistent run on each cell, on 8 other inequivalent k-points, at 400 eV, with a Gaussian smearing of 0.1 eV and the PBE PAW datasets N, Mo and Ru. The runs have no spin, and no moments were tried. A periodic cell conducts perfectly by itself, so each one's conductivity, as a mean over directions, was summed with an added scattering rate η of 0.1 to 0.5 eV (a Lorentzian's half width), and fitted to 1/(ρ + aη) + cη. The result is the cells' mean ρ, and the extrapolation is our own. The atoms are at rest, so it leaves out phonons, as well as grain boundaries, surfaces, spin–orbit coupling and localisation beyond the cell.", "structures found by": "Three glasses of 140 atoms in a cube were quenched on the learned potential PET-MAD-XS, which has no spin, with every mass set to 40 u. Each random packing was held at 4200 K for 4 ps, cooled to 1260 K at a fixed volume, in 20 ps, and then further at zero pressure. The learned potential PET-MAD relaxed its atoms, and PBEsol then relaxed those and its volume. That is a far faster quench than any real one, and a deposited film may be less dense, differently ordered, partly crystalline or of several phases.", "our tests": "We haven't tested the size of the glass's cell, or the speed of its quench.", "lab check": "This method missed its lab check on glasses. r²SCAN (or PBEsol, for one with moments) was off by a factor of 1.5 on average, where our limit for passing is 1.35, against the measured resistivities of 14 amorphous alloys of transition metals with Si, Al or N. It was too low for 12 of them, and sevenfold too low for the richest in Si. It also put two of Ti with Si in the wrong order, among three pairs that differ only in composition. All were of two elements, only one had N, and none had Cu, Ru, Rh, Ir, B, C, O or two transition metals.", "results": {"r²SCAN": {"the residual resistivity, in µΩ·cm": 117, "the same from each cell alone, µΩ·cm": [114, 115, 122], "the same from η of 0.2 to 0.6 eV, µΩ·cm": 116, "states at the Fermi level, per eV and atom": 0.76}, "PBEsol": {"the residual resistivity, in µΩ·cm": 112, "the same from each cell alone, µΩ·cm": [110, 111, 116], "the same from η of 0.2 to 0.6 eV, µΩ·cm": 111, "states at the Fermi level, per eV and atom": 0.81}, "LDA": {"the residual resistivity, in µΩ·cm": 111, "the same from each cell alone, µΩ·cm": [109, 110, 115], "the same from η of 0.2 to 0.6 eV, µΩ·cm": 110, "states at the Fermi level, per eV and atom": 0.81}}, "the methods' range, as % of their mean": 5, "each element's rough share of the states at the Fermi level within the atoms' spheres, in r²SCAN, %": {"Ru": 64, "Mo": 35, "N": 1}, "the relaxed cells, in PBEsol": {"density, g/cm³": 11.0, "shortest and typical distance from an atom of the first element to the nearest of the second, Å": {"N–N": [2.54, 3.14], "N–Mo": [1.96, 2.03], "N–Ru": [1.96, 2.04], "Mo–Mo": [2.52, 2.7], "Mo–Ru": [2.36, 2.52], "Ru–Ru": [2.43, 2.56]}}, "the first cell": {"vectors, Å": [[12.414, 0.0, 0.0], [0.0, 12.414, 0.0], [0.0, 0.0, 12.414]], "atoms, Å": [["N", 10.28, 6.34, 1.88], ["N", 7.34, 8.16, 0.33], ["N", 7.17, 2.14, 1.11], ["N", 2.1, 7.08, 1.03], ["N", 1.72, 9.6, 12.15], ["N", 4.26, 7.64, 8.83], ["N", 0.89, 7.42, 4.77], ["N", 9.42, 3.98, 8.94], ["N", 1.19, 10.87, 2.65], ["N", 9.84, 0.29, 12.0], ["N", 8.55, 4.14, 0.37], ["N", 9.01, 5.88, 10.81], ["N", 7.15, 6.26, 2.11], ["N", 10.34, 5.78, 7.04], ["Mo", 8.85, 7.8, 1.93], ["Mo", 10.98, 10.47, 6.47], ["Mo", 6.65, 9.69, 5.12], ["Mo", 11.96, 5.24, 1.61], ["Mo", 3.37, 0.6, 10.98], ["Mo", 9.77, 10.41, 1.82], ["Mo", 3.72, 1.61, 3.41], ["Mo", 7.71, 6.02, 0.16], ["Mo", 10.17, 4.47, 5.46], ["Mo", 4.98, 9.28, 9.8], ["Mo", 3.1, 11.2, 3.48], ["Mo", 11.26, 4.83, 8.68], ["Mo", 11.43, 11.36, 11.2], ["Mo", 2.57, 11.17, 0.87], ["Mo", 11.03, 2.37, 3.48], ["Mo", 2.23, 5.94, 5.45], ["Mo", 10.95, 0.36, 1.38], ["Mo", 9.45, 3.83, 10.96], ["Mo", 7.52, 0.55, 8.14], ["Mo", 12.0, 6.37, 6.14], ["Mo", 8.46, 8.36, 11.06], ["Mo", 7.45, 3.95, 2.11], ["Mo", 0.34, 7.59, 0.32], ["Mo", 1.97, 3.86, 1.72], ["Mo", 3.55, 3.03, 6.01], ["Mo", 11.33, 8.07, 2.49], ["Mo", 7.13, 5.69, 10.02], ["Mo", 7.6, 5.12, 4.94], ["Mo", 5.64, 7.67, 1.44], ["Mo", 8.28, 0.52, 0.97], ["Mo", 9.73, 11.93, 8.98], ["Mo", 2.29, 8.27, 9.23], ["Mo", 7.45, 11.36, 2.89], ["Mo", 11.95, 4.31, 11.58], ["Mo", 4.99, 1.72, 7.88], ["Mo", 1.79, 4.7, 9.69], ["Mo", 3.63, 5.97, 1.68], ["Mo", 0.63, 10.61, 8.5], ["Mo", 3.93, 3.25, 11.53], ["Mo", 8.46, 5.38, 7.61], ["Mo", 1.43, 8.76, 6.4], ["Mo", 6.45, 1.54, 5.62], ["Mo", 4.03, 7.63, 4.1], ["Mo", 0.98, 0.49, 2.86], ["Mo", 2.66, 10.59, 10.57], ["Mo", 0.16, 2.6, 8.92], ["Mo", 3.06, 8.01, 11.85], ["Mo", 7.55, 3.13, 9.01], ["Mo", 11.19, 1.67, 11.21], ["Mo", 5.55, 11.52, 6.9], ["Ru", 1.51, 2.65, 11.4], ["Ru", 1.33, 6.37, 7.91], ["Ru", 5.04, 5.81, 5.57], ["Ru", 7.4, 7.4, 6.19], ["Ru", 5.42, 1.52, 0.26], ["Ru", 1.88, 5.41, 12.11], ["Ru", 7.65, 8.16, 8.68], ["Ru", 12.05, 0.4, 5.1], ["Ru", 0.86, 0.4, 9.96], ["Ru", 8.53, 2.49, 3.94], ["Ru", 12.05, 8.33, 8.25], ["Ru", 9.73, 4.77, 3.1], ["Ru", 3.84, 6.15, 10.05], ["Ru", 9.7, 0.09, 3.76], ["Ru", 1.14, 4.06, 6.82], ["Ru", 5.41, 11.99, 4.25], ["Ru", 3.26, 4.39, 3.81], ["Ru", 9.76, 0.55, 6.44], ["Ru", 1.47, 1.53, 6.8], ["Ru", 8.82, 11.0, 11.48], ["Ru", 5.59, 5.62, 3.14], ["Ru", 11.89, 0.3, 7.7], ["Ru", 0.04, 10.35, 1.01], ["Ru", 10.54, 9.0, 12.29], ["Ru", 4.94, 11.91, 1.66], ["Ru", 5.01, 11.8, 9.34], ["Ru", 7.09, 10.1, 0.86], ["Ru", 11.47, 2.58, 6.27], ["Ru", 0.29, 9.21, 10.73], ["Ru", 5.58, 3.43, 4.36], ["Ru", 1.38, 6.65, 2.96], ["Ru", 3.85, 9.82, 5.36], ["Ru", 2.97, 1.49, 1.06], ["Ru", 7.1, 7.64, 3.7], ["Ru", 10.27, 9.56, 9.63], ["Ru", 0.2, 4.54, 4.15], ["Ru", 6.31, 1.53, 2.81], ["Ru", 5.92, 7.72, 11.29], ["Ru", 8.57, 10.25, 7.21], ["Ru", 6.81, 3.55, 11.83], ["Ru", 10.02, 2.93, 1.15], ["Ru", 0.12, 2.41, 1.25], ["Ru", 6.32, 11.75, 11.57], ["Ru", 7.3, 10.54, 9.45], ["Ru", 3.59, 0.38, 5.85], ["Ru", 9.92, 7.0, 9.43], ["Ru", 5.79, 6.37, 8.01], ["Ru", 9.49, 6.99, 4.52], ["Ru", 6.11, 3.92, 6.95], ["Ru", 3.59, 4.93, 7.66], ["Ru", 5.69, 8.98, 7.25], ["Ru", 1.37, 9.25, 3.87], ["Ru", 0.86, 0.36, 12.41], ["Ru", 10.34, 6.44, 12.19], ["Ru", 0.03, 6.58, 10.27], ["Ru", 2.82, 2.54, 8.93], ["Ru", 1.53, 11.32, 6.05], ["Ru", 3.6, 7.56, 6.91], ["Ru", 5.21, 4.03, 9.44], ["Ru", 5.01, 5.44, 12.11], ["Ru", 8.44, 1.15, 10.66], ["Ru", 9.25, 9.59, 4.23], ["Ru", 7.87, 11.84, 5.39], ["Ru", 3.34, 10.12, 7.83], ["Ru", 5.88, 1.6, 10.22], ["Ru", 11.55, 8.57, 4.99], ["Ru", 3.13, 8.74, 1.97], ["Ru", 11.65, 10.83, 3.46], ["Ru", 4.67, 9.91, 0.05], ["Ru", 5.29, 9.67, 2.99], ["Ru", 1.4, 2.41, 4.45], ["Ru", 9.79, 7.97, 7.0], ["Ru", 4.72, 3.53, 1.73], ["Ru", 2.73, 0.01, 8.3], ["Ru", 10.06, 2.11, 8.54], ["Ru", 8.52, 2.83, 6.52]]}, "run_times": ["melting and quenching, on the learned potential PET-MAD-XS, 3 runs (140 atoms): 1,191 to 1,712 s each on 4 vCPUs (AMD EPYC).", "relaxations with the learned potential PET-MAD, and not DFT, 3 runs (140 atoms): 37 to 45 s each on 4 vCPUs (AMD EPYC).", "PBEsol relaxation, in VASP, 7 runs (140 atoms): 690 to 4,603 s each on 32 vCPUs (AMD EPYC, Intel Xeon).", "r²SCAN single point with optical matrix elements, in VASP, 3 runs (140 atoms): 1,209 to 2,218 s each on 32 vCPUs (AMD EPYC, Intel Xeon).", "PBEsol single point with optical matrix elements, in VASP, 3 runs (140 atoms): 799 to 1,212 s each on 32 vCPUs (AMD EPYC, Intel Xeon).", "LDA single point with optical matrix elements, in VASP, 3 runs (140 atoms): 941 to 1,394 s each on 32 vCPUs (AMD EPYC, Intel Xeon)."]}